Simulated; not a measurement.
{"step": "SiH2I2* → SiH2I* + I*", "face": "hexagonal MoSi₂(10-11)", "about": "Part of a network of reactions for the thermal atomic layer deposition of MoSi2 on itself. The slab was cut from the crystal at rev-vdW-DF2's lattice (a = 4.612, c = 6.600 Å), and is 6.8 Å thick, with its lowest 45% of atoms held and Si outermost. In rev-vdW-DF2 it had the lowest surface energy, by only 0.7%, of 24 endings of 6 low-index faces that aren't polar, each in its smallest cell, at chemical potentials midway between those of the film's equilibria with its two neighbouring solids. In rev-vdW-DF2's tests of this slab with Cl, CO and an adatom, a finer k-mesh than the energies' moved an energy of adsorption by up to 0.02 eV (1.5%), a wider cell (where the site was the same) by 0.02 eV (1.3%), and more held layers by 0.03 eV (2.0%), where the percentages are of those energies' mean size. The solid MoSi2 of a cycle's reactions is the usual form, against which this one's static energy is +0.028 eV an atom in rev-vdW-DF2. The film is taken to be this form of the crystal, though it may grow in another, or be amorphous.", "method": "Plane-wave PAW DFT in our DFT code. rev-vdW-DF2 made the structures and vibrations, from starts that learned potentials proposed, and r²SCAN+rVV10, optB88-vdW and RPBE are single points on those structures. optB88-vdW is close kin to rev-vdW-DF2, so their agreement shows little, and RPBE has no dispersion, so it binds large fragments too weakly. A star marks what is adsorbed. Each fragment is alone in its cell on a clean face, where a film that grows is crowded and rough. Energies are electronic, with no zero-point energy unless they say so. The slab is Mo18Si42, with its lowest 27 atoms held, in a cell of 1.07 nm² by 25 Å, with a dipole correction. Its k-mesh is 2×2 shifted for structures and 3×3 for energies, which are extrapolated from a Gaussian smearing of 0.2 eV. Each energy had a search for lower electronic states. rev-vdW-DF2's also tested for a magnet, and the other methods have spin only where it found one. Wavenumbers are with the slab held still, so by the reduced mass the stretch of a bond to one of its atoms is too low, by up to about half where that atom is much the lighter. Reactants and products are each at their lowest found, and apart, from runs that aren't among those timed here. For a metal complex that any cycle doses, a whole silane, H2, O2, O3 and N2O, that is only among the forms in which it lands from the gas. Free molecules and solids were relaxed in rev-vdW-DF2 too, in cells and meshes of their own, and each method has one cutoff for them and the slab. Atoms count as bonded within 1.22 times the sum of their covalent radii plus 0.1 Å, and hollows of different stacking aren't told apart.", "search": "The learned potential PET-MAD began 18 scans and 40 guesses with the bonds half made, and refined the lowest, which it also tried at 24 other places. Another learned potential climbed from 32 copies of the lowest tops. DFT tried 3 of the lowest paths, and a lower one may exist. Moves between sites and conformers are taken to be faster than the step. One calculator jumped between all these structures, which is the likely cause of any warning on its trajectory's energy.", "known_errors": ["Against 15 barriers of small molecules on Ru, Rh, Ir and NiAl, derived from measurements (three are those of functionals that match molecular beams, one of them RPBE), the mean absolute error was 0.41 eV (46% of the mean size) in rev-vdW-DF2, 0.50 (55%) in r²SCAN+rVV10, 0.35 (39%) in optB88-vdW and 0.16 (18%) in RPBE. On average rev-vdW-DF2 put the 7 from the gas 0.56 eV (77%) too low, the 5 splittings on the surface 0.29 eV (31%) too low and the 3 recombinations 0.28 eV (22%) too high. In rev-vdW-DF2, 29 differences between them of over 0.2 eV (0.87 on average) were 58% off, and 86% had the right sign. So rev-vdW-DF2 missed our pass mark (0.2 eV and 25%, with differences under 50% off and 85% right in sign). RPBE met it. Trends between faces are barely tested. No measured case had a halogen, a precursor or a large ligand, or was on Mo or a silicide.", "A random 162 steps were searched again on PET-MAD alone, about three times as hard and from another seed. In rev-vdW-DF2 its top was over 0.1 eV lower (about 14% of a typical barrier) in 24, and that much higher in 11. Only 10 of the lower ones were converged saddles that lead to the products, and those were at most 0.5 eV lower.", "As a test of the program alone, VASP made r²SCAN+rVV10 single points on the same structures for 1099 steps of smaller fragments without spin. Its barriers differed from our DFT code's by a mean 0.004 eV (0.6% of their mean size), and by at most 0.03."], "outcome": "The top is a saddle that was converged on DFT's forces, with a negative curvature along its mode. DFT relaxations from its two sides gave the structures before and after it. Those could stop at 0.05 eV/Å, so either may be a shelf and no true minimum.", "top_above_the_reactants_eV": {"rev-vdW-DF2": 0.34, "r²SCAN+rVV10": 0.36, "optB88-vdW": 0.41, "RPBE": 0.63, "range": "0.29 eV, 67% of their mean size (0.07 eV without RPBE)"}, "top_above_the_free_molecule_eV": {"rev-vdW-DF2": -0.29, "r²SCAN+rVV10": -0.27, "optB88-vdW": -0.32, "RPBE": 0.87, "range": "1.19 eV, 272% of their mean size (0.05 eV without RPBE)", "signs": "differ, but only by RPBE's"}, "reaction_energy_eV": {"rev-vdW-DF2": -1.32, "r²SCAN+rVV10": -1.54, "optB88-vdW": -1.16, "RPBE": -0.86, "range": "0.68 eV, 56% of their mean size (0.38 eV without RPBE)", "signs": "agree"}, "rates": {"about": "By transition-state theory, at kT/h over the highest in free energy of the top and the two sides, with no tunnelling, diffusion or count of equivalent paths. Where two fragments meet, a constant is per site, and is to be multiplied by both coverages. The adsorbate's atoms vibrate harmonically on a rigid slab, with imaginary modes and those under 50 cm⁻¹ raised to that, which understates the entropy of what is loosely bound.", "°C": [200, 300, 400], "forward": {"rev-vdW-DF2_zero_point_change_to_the_top_eV": -0.03, "rev-vdW-DF2_prefactor_over_the_top_at_300_°C_per_s": "2.0e+12", "log10_rate_constant_per_s": {"rev-vdW-DF2": [8.9, 9.6, 10.0], "r²SCAN+rVV10": [8.8, 9.4, 9.9], "optB88-vdW": [8.3, 9.0, 9.5], "RPBE": [5.9, 7.0, 7.8], "range": [3.0, 2.6, 2.2], "range_without_RPBE": [0.6, 0.6, 0.5]}}, "backward": {"rev-vdW-DF2_zero_point_change_to_the_top_eV": 0.02, "rev-vdW-DF2_prefactor_over_the_top_at_300_°C_per_s": "5.6e+12", "log10_rate_constant_per_s": {"rev-vdW-DF2": [-5.2, -2.1, 0.1], "r²SCAN+rVV10": [-7.7, -4.1, -1.6], "optB88-vdW": [-4.1, -1.2, 0.9], "RPBE": [-3.3, -0.5, 1.5], "range": [4.4, 3.6, 3.1], "range_without_RPBE": [3.6, 2.9, 2.5]}}, "from_the_gas": {"about": "Of an ideal gas that is trapped at every collision, and then either leaves or takes this step, on 15 sites a nm².", "collisions_per_site_and_s_at_10_Pa": [4800.0, 4400.0, 4000.0], "log10_chance_per_collision": {"rev-vdW-DF2": [-1.7, -2.0, -2.2], "r²SCAN+rVV10": [-1.9, -2.2, -2.4], "optB88-vdW": [-1.4, -1.8, -2.0], "RPBE": [-14.0, -12.2, -10.9], "range": [12.6, 10.4, 8.9], "range_without_RPBE": [0.5, 0.4, 0.4]}}}, "in_rev-vdW-DF2": {"apart": {"SiH2I2*": "no bond to the slab", "I*": "I to 1 Mo and 1 Si", "SiH2I*": "Si to 1 Mo and 1 Si; H to 1 Mo"}, "along_the_path": {"before": {"eV_against_the_top_on_the_structures_mesh": -0.05, "parting_I1–Si2_Å": 2.55, "bonded": "I to 1 Mo and 1 Si"}, "top": {"eV_against_the_top_on_the_structures_mesh": 0.0, "parting_I1–Si2_Å": 2.7, "bonded": "I to 1 Mo and 1 Si"}, "after": {"eV_against_the_top_on_the_structures_mesh": -1.25, "parting_I1–Si2_Å": 3.96, "bonded": "I to 1 Mo and 1 Si; Si to 1 Si"}}, "at_the_top": {"bonds_to_the_slab_Å": {"I1–Si(s)": [2.88], "I1–Mo(s)": [2.94]}, "own_bonds_Å": {"I1–Si2": 2.7, "Si2–H3": 1.5, "Si2–H4": 1.49, "Si2–I5": 2.48}, "bader_charge_e": -0.13, "bader_charges_e": {"I1": -0.28, "Si2": 1.85, "H3": -0.63, "H4": -0.62, "I5": -0.46}, "work_function_eV": {"clean": 5.07, "with_it": 4.67}, "d_band_centre_of_the_bonded_atoms_when_clean_eV": -0.1, "largest_move_of_a_slab_atom_Å": 0.87, "wavenumbers_cm-1": "84i 22 36 45 53 78 96 179 322 373 526 663 902 2114 2140", "structure_Å": "I1 0.00 0.00 1.65; Si2 1.77 1.51 3.00; H3 1.44 0.91 4.32; H4 1.73 3.00 3.16; I5 4.07 0.74 2.48; Mo(s) 0.63 0.52 -1.17; Si(s) -2.25 -1.11 0.23"}}, "notes": ["SiH2I2* is taken as it lands from the gas, with no full bond from its Si to the slab. A form with one may be much lower, and may be the one in which it lands on another face.", "In RPBE the reactant lies above the free molecule at this structure, so that method's rates here mean little."], "doubts": ["Some of these results are doubtful; see the notes after them."], "notes_on_the_results": {"doubts": ["I* moves an atom of the slab by 0.85 Å, so it doesn't simply lie on the face as that was cut.", "SiH2I* moves an atom of the slab by 0.8 Å, so it doesn't simply lie on the face as that was cut.", "The top moves an atom of the slab by 0.87 Å, so it doesn't simply lie on the face as that was cut."]}, "run_times": ["a search for a fragment's poses with the learned potential PET-MAD (65 atoms): 357 s on 16 vCPUs (Intel Xeon).", "a search for a step's saddles with the learned potential PET-MAD (65 atoms): 1,307 s on 16 vCPUs (Intel Xeon).", "rev-vdW-DF2 search for a saddle and its ends in our DFT code, with the learned potential PET-MAD choosing the steps, 2 runs (65 atoms): 430 to 1,600 s each on 16 vCPUs (Intel Xeon).", "rev-vdW-DF2 relaxation of a slab in our DFT code (60 atoms): 35 s on 16 vCPUs (Intel Xeon).", "rev-vdW-DF2 single point on a slab in our DFT code, with a search for lower electronic states, 3 runs (60 to 65 atoms): 21 to 389 s each on 16 vCPUs (AMD EPYC, Intel Xeon).", "r²SCAN+rVV10 single point on a slab in our DFT code, with a search for lower electronic states, 2 runs (60 to 65 atoms): 94 to 177 s each on 16 vCPUs (Intel Xeon).", "optB88-vdW single point on a slab in our DFT code, with a search for lower electronic states, 2 runs (60 to 65 atoms): 25 to 38 s each on 16 vCPUs (AMD EPYC, Intel Xeon).", "RPBE single point on a slab in our DFT code, with a search for lower electronic states, 2 runs (60 to 65 atoms): 33 to 64 s each on 16 vCPUs (Intel Xeon).", "searches for saddles and their ends with a learned potential, and not DFT (65 atoms): 46 s on one shared H100.", "rev-vdW-DF2 force constants of an adsorbate by finite differences in our DFT code (65 atoms): 631 s on 16 vCPUs (Intel Xeon)."]}